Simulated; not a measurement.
{"formula": "Ni4CuSi", "space_group": "C2/m", "property": "Bader charges", "method": {"name": "r²SCAN, with Bader's analysis of the density", "program": "our DFT code", "known_error": "In our tests on over 100 crystals, our DFT code's and VASP's mean charges of an element differed by 0.01 e in the median, and by about 0.3 e at most, in perchlorates, where our DFT code's match a calculation with all the electrons."}, "notes": ["A Bader charge is not an oxidation state: in a salt it's usually smaller, and in an alloy it also counts how the atoms share the space.", "Our own script averages the atoms' charges, and gives any maximum of the density on a bond between two like atoms of a non-metal or metalloid to those atoms.", "Electrons between the atoms, as in an electride, count as an atom's unless the density has a maximum there."], "structure": {"cell": {"a": 8.366, "b": 2.565, "c": 6.459, "beta": 112.82}, "sites": [["Ni", "4i", 0.33, 0, 0.1796], ["Ni", "4i", 0.3468, 0, 0.658], ["Cu", "2a", 0, 0, 0], ["Si", "2c", 0, 0, 0.5]], "relaxed_in": "r²SCAN", "starting_structure": "a calculated one from the Alexandria database"}, "values": {"mean_charges_e": {"Ni": -0.16, "Cu": 0.06, "Si": 0.57}, "mean_basin_volumes_Å3": {"Ni": 10.8, "Cu": 10.7, "Si": 10.0}}, "ground_state": {"method": "r²SCAN", "program": "our DFT code", "energy_above_hull_meV_per_atom": 94, "magnetic_order": "none"}, "run_times": {"this_property": ["Our DFT code, r²SCAN single point with Bader charges (6 atoms, 1,458 k-points): 49 s on 4 vCPUs (AMD EPYC)."]}}